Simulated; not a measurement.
{"formula": "Ta4RuRh5", "space_group": "P-1", "property": "optical response and colour of a metal", "method": {"name": "r²SCAN", "program": "dft", "known_error": "In our tests on 21 metals, its reflectance near 633 nm missed the measured one by 4 percentage points in the median, but by 19 to 28 in copper, TiN and AuAl₂, and in an earlier test by 38 in VN."}, "notes": ["The spectrum is that of independent particles, without local fields or spin–orbit coupling. The free electrons' damping isn't calculated, but taken as 0.1 eV. The transitions between bands are smeared by 0.1 eV, and their lifetimes, which would smooth peaks and dips, are left out.", "A reflectance is a flat surface's at normal incidence, and the colour is that of its mirror reflection in daylight. They and ε are means over polarisations. The film is free-standing and has that mean ε, and the sunlight is AM1.5G. The sphere is far smaller than the wavelength, and a value for a range is a mean over photon energy.", "The lowest plasmon is taken as the first energy at which ε₁ rises through zero with an ε₂ under 2, or under 5 if that zero is sharp. The strongest peak of energy loss can lie far higher. Over 8 eV ε₁ often grazes zero, so the plasmon can be many eV wide, and another zero could have counted. Its energy hasn't been tested against measurement."], "structure": {"cell": {"a": 4.722, "b": 5.543, "c": 6.395, "alpha": 75.57, "beta": 73.67, "gamma": 77.04}, "sites": [["Ta", "2i", 0.1902, 0.3109, 0.6329], ["Ta", "2i", 0.3623, 0.1282, 0.1902], ["Ru", "1a", 0, 0, 0], ["Rh", "1c", 0, 0.5, 0], ["Rh", "2i", 0.2261, 0.8175, 0.5896], ["Rh", "2i", 0.3922, 0.5962, 0.211]], "relaxed_in": "r²SCAN", "starting_structure": "a calculated one from the Alexandria database"}, "values": {"unscreened_plasma_energy_of_free_electrons_eV": 3.16, "least_unscreened_plasma_energy_over_polarisations_eV": 2.77, "polarisation_of_plasmon_and_onset": "in the direction in which the crystal conducts best", "lowest_plasmon_eV": 23.99, "interband_onset_eV": null, "reflectance_percent": {"450 nm": 56, "550 nm": 57, "633 nm": 57, "650 nm": 57}, "permittivity_at_633_nm": {"ε1": 8.7, "ε2": 31}, "interband_ε2": {"0.5 eV": 80, "0.75 eV": 51, "1 eV": 37, "1.25 eV": 33, "1.5 eV": 31, "2 eV": 31, "3 eV": 25, "5 eV": 15}, "colour_CIELAB": {"L*": 80, "a*": 0, "b*": 1, "C*": 1}, "sunlight_absorbed_by_an_opaque_piece_percent": 41, "daylight_through_a_10_nm_film_percent": 14, "width_of_hyperbolic_range_eV": 0.0, "absorption_of_a_small_sphere_in_water_um2_per_um3": {"400 to 700 nm": 8.7, "700 to 1350 nm": 3.7}, "mean_interband_ε2_from_800_to_2500_nm": 43}, "ground_state": {"method": "r²SCAN", "program": "dft", "energy_above_hull_meV_per_atom": 46, "magnetic_order": "none"}, "notes_on_the_results": {"notes": ["The free electrons' plasma energy is 3.16 eV (3.6 nearly perpendicular to the ac plane, 3.0 at 8° from c and 2.8 nearly perpendicular to the bc plane). The plasmon is given for light polarised in the direction in which the crystal conducts best. That polarisation's ε₁ first rises through zero at 0.86 eV, but with an ε₂ of 43 that is too damped to count as a plasmon. The lowest zero that is sharp, or has little loss, is the plasmon at 23.99 eV.", "For light polarised in the direction in which the crystal conducts best, the ε₂ of the transitions between bands is already over 1 at 0.3 eV, the lowest energy that is looked at, so no onset is given. A clear window, in which it stays under 1 just above the plasmon, is looked for only where the plasmon lies under 5 eV.", "At 633 nm, depending on the polarisation, the reflectance runs from 55 to 58%, a contrast of 3 points.", "The absorption of a small sphere of it in water has no strong, clear peak between 0.5 and 5 eV, but rises to 34 μm² per μm³ by 5 eV. The sphere's plasmon needs ε₁ near −3.5 and a small ε₂.", "From 2.61 eV to 3.96 eV, ε₁ is negative for one polarisation and positive for another, and that is the widest of several such stretches. But to count as hyperbolic it has to be larger in size than ε₂ in both, and no such range is 0.05 eV wide. Within that stretch it comes nearest at 3.44 eV, where ε is −3.0 + 21i at 41° from b and 4.7 + 23i at 33° from a."]}, "run_times": {"this_property": ["r²SCAN single point with independent-particle optics (10 atoms, 384 k-points, 192-point k-mesh for the optics, 175 bands, k·p interpolation between the k-points): 84 s on 16 vCPUs (AMD EPYC)."]}}